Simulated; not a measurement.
{"formula": "Re2Al", "space_group": "I4/mmm", "property": "an error bar on a formation energy", "method": {"name": "BEEF-vdW's ensemble, starting from the crystal as relaxed in r²SCAN", "program": "VASP 6.6.1", "settings": {"compare": "elements"}, "run_in": "BEEF-vdW", "as_run": ["Energies in BEEF-vdW, by VASP. Each spread is one standard deviation over its ensemble of functionals, with the structures and densities held.", "The crystal was relaxed again in BEEF-vdW, without spin, as its ground state had no moments, and its volume grew by 1.9%."], "by_quantity": ["formation energy: BEEF-vdW, with its ensemble's spread"], "in_general": "The crystal, its elements and competing phases are relaxed in BEEF-vdW, which has an ensemble of variants (Wellendorff et al., 2012). All variants are GGAs with the same dispersion, so their spread misses shared errors. Of our 124 nonmagnetic compounds, 65% had a measured enthalpy within one spread. BEEF-vdW's formation enthalpies averaged 0.18 eV per atom too shallow for insulators, 0.12 for carbides, nitrides and borides, and about right for intermetallics. VASP gives the energies, their parts, forces and stresses, and ASE makes the ensemble's members from the parts. Our own scripts step the structures to their minima, take differences between phases, and work out the members' spread and shares."}, "notes": ["Energies in BEEF-vdW, by VASP. Each spread is one standard deviation over its ensemble of functionals, with the structures and densities held.", "It wasn't set against any competing phase."], "values": {"formation_energy_in_BEEF-vdW_in_eV_per_atom": -0.254, "spread_of_the_formation_energy_over_BEEF-vdW's_ensemble_in_eV_per_atom": 0.043}, "structure": {"cell": {"a": 2.984, "c": 9.564}, "sites": [["Re", "4e", 0, 0, 0.3307], ["Al", "2a", 0, 0, 0]], "relaxed_in": "r²SCAN", "starting_structure": "a calculated one from the Materials Project"}, "notes_on_the_results": {"notes": ["The crystal was relaxed again in BEEF-vdW, without spin, as its ground state had no moments, and its volume grew by 1.9%.", "Formation energy: −0.254 eV per atom, with a spread of 0.043, from hcp Re (space group P6_3/mmc) and fcc Al (space group Fm-3m)."], "on_the_method": {"uncertainty_of_the_calculation": {"formation energy": "0.04 eV per atom"}}}, "run_times": {"this_calculation": ["VASP, BEEF-vdW single point (3 atoms, 100 k-points, light settings): 14 s on 16 vCPUs (AMD EPYC).", "The learned potential PET-OMat, finite-difference Hessian to precondition DFT's relaxation, 2 runs (3 atoms): 7 to 9 s each on 4 vCPUs (Intel Xeon).", "VASP, BEEF-vdW relaxation, 2 runs (3 atoms): 49 s (512 k-points, 4 steps) and 84 s (2,700 k-points, 3 steps) on 16 vCPUs (AMD EPYC).", "VASP, BEEF-vdW single point with its error ensemble, 3 runs: from 16 s (1 atom, 19×19×19 k-mesh) to 47 s (3 atoms, 2,700 k-points) on 16 vCPUs, summing to 87 s.", "Together these used 63 vCPU-minutes."]}}